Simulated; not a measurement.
{"formula": "K3Fe2Se4", "space_group": "Pnma", "property": "lattice thermal conductivity", "of": {"temperature_K": 600}, "method": {"name": "the phonons' Boltzmann equation with three-phonon, four-phonon and isotope scattering but none by spins, and wave-like tunnelling between branches, on forces from r²SCAN+rVV10", "program": "The DFT code, phono3py 4.13 and FourPhonon 1.3, with our own scripts for the force constants", "known_error": "In our tests near 300 K, some in PBEsol, crystals that were too anharmonic for this method or had imaginary modes came out at 0.3 to 4 times the measured value."}, "notes": ["The forces are those of the antiferromagnetic state that was calculated, at 0 K. Heat that the spins carry is left out, and so is their scattering of phonons. That scattering would lower the lattice's part, above all where the spins are disordered. In our test at 300 K, MnF₂, MnO and MnTe, and NiO and Fe₂O₃ with a U, came out at 0.7 to 1.4 times their measured conductivities, but Cr₂O₃ at 3.4 times.", "An element's sites are numbered in the order in which the structure lists them.", "Wavevectors q are in the reciprocal axes of the conventional cell.", "The remaining notes are on the crystal's structure and ground state.", "Without a U, the gap in r²SCAN+rVV10 of a compound with moments on an open d shell can be several times too narrow.", "r²SCAN+rVV10 can choose the wrong magnetic order, or give one to a crystal that really has none."], "caution": "Some of these results are doubtful; see the notes after them.", "values": {"conductivity_W_per_m_K": null}, "structure": {"cell": {"a": 7.434, "b": 11.078, "c": 11.983}, "sites": [["K", "4c", 0.0848, 0.25, 0.2359], ["K", "8d", 0.0703, 0.0703, 0.8654], ["Fe", "8d", 0.0468, 0.1296, 0.5295], ["Se", "4c", 0.3037, 0.25, 0.4654], ["Se", "4c", 0.4025, 0.25, 0.8291], ["Se", "8d", 0.1573, 0.557, 0.6121]], "relaxed_in": "r²SCAN+rVV10", "starting_structure": "a measured one from the Crystallography Open Database"}, "ground_state": {"method": "r²SCAN+rVV10", "program": "dft", "energy_above_hull_meV_per_atom": 0, "magnetic_order": "antiferromagnetic"}, "notes_on_the_results": {"notes": ["The conductivity isn't settled, since in displacements as large as thermal motion's at 600 K the cubic forces are 35.6% of the harmonic ones, and we trust force constants of the lattice at rest only up to 30%. Its phonons' widths are on average 7.5% of their frequencies. The fitted force constants give no imaginary phonon.", "The solution itself came to 0.44 W/(m K), as a mean over directions. That and the figures below may be far off, and count as no values. In our tests, crystals that were too anharmonic mostly came out at 0.4 to 0.9 times their measured conductivities, but CuI at 4 times. The force constants were fitted to the forces in 40 randomly displaced supercells, with Born charges found by perturbation theory with PBEsol+U, on the crystal as relaxed in that, with a U of 3.5 eV on Fe.", "By direction, the solution came to 0.38 W/(m K) along a, 0.56 along b and 0.37 along c.", "The heat capacity is 1.49 MJ/(m³ K). In displacements as large as classical thermal motion's, the cubic forces are 36% of the harmonic ones. The strongest bonds set that figure, which says little of a loosely held atom. Over all the modes, most of which carry little heat, the phonons' widths are on average 7.5% of their frequencies, and would be 4.5% without four-phonon scattering. Four-phonon collisions make 17% of the scattering of those that carry the heat.", "Half of the heat is carried by phonons below 28 cm⁻¹, and nine tenths below 99, in a spectrum that reaches 288. Half is carried by free paths of over 5.6 nm, in modes that hold 0.70% of the heat capacity. Half is carried by phonons that are faster than 1.7 km/s, and half by those that live longer than 3.0 ps. These medians follow whichever modes still carry the heat, so more scattering can raise them.", "By frequency, in steps of 20 cm⁻¹ from zero, the shares of the heat are 24, 45, 11, 7, 4, 2, 1, 1 and 1%, with 5% above 180. By branch, counted from the lowest at each wavevector, the first 6 carry 20, 23, 21, 5, 5 and 1%, and the other 102 together 25%.", "These are the 8 modes with the largest shares of the heat on this mesh of 175 wavevectors, each with its number of equivalent wavevectors, its frequency, speed and lifetime, and their joint share: branch 3 at q = (1/7, 0, 0), ×2, 21 cm⁻¹, 3.2 km/s, 11 ps, 4.7%; branch 3 at q = (0, 1/5, 0), ×2, 21 cm⁻¹, 3.3 km/s, 9.0 ps, 3.6%; branch 2 at q = (1/7, 1/5, 0), ×4, 17 cm⁻¹, 1.9 km/s, 14 ps, 3.4%; branch 3 at q = (0, 0, 1/5), ×2, 19 cm⁻¹, 3.3 km/s, 8.3 ps, 3.0%; branch 1 at q = (1/7, 0, 1/5), ×4, 15 cm⁻¹, 1.8 km/s, 13 ps, 2.6%; branch 2 at q = (1/7, 1/5, 1/5), ×8, 20 cm⁻¹, 1.9 km/s, 6.2 ps, 2.5%; branch 3 at q = (1/7, 0, 1/5), ×4, 28 cm⁻¹, 3.1 km/s, 3.9 ps, 2.5%; branch 1 at q = (0, 1/5, 1/5), ×4, 16 cm⁻¹, 1.9 km/s, 10 ps, 2.3%. The modes nearest Γ also stand for the longer waves that the mesh misses, so their shares, and those of the lowest frequencies, depend on the mesh. The four-phonon rates are sampled at random, so the lifetime and share of a mode that is scattered mostly that way can be far off.", "It would be 13% higher without four-phonon scattering, 1% higher with one isotope of each element, and the same by relaxation times, which treat every collision as resisting the flow. Tunnelling between modes gives 45% of it, or 0.20 W/(m K), which is left out of the shares of the heat above. Our own correction for the longest sound waves, which phono3py's mesh samples poorly, gives 9% of the conductivity. In grains of 100 nm, whose walls scatter every phonon, it is 0.41 W/(m K), or 93% as much. That includes 0.20 W/(m K) of tunnelling, which was calculated again with the walls' scattering added to the modes' widths. Of the heat in those grains, tunnelling aside, half is carried below 30 cm⁻¹ and nine tenths below 106, and the lowest three branches carry 61%. With tunnelling, the conductivity within such a grain is 0.35 W/(m K) along a, 0.54 along b and 0.35 along c. Tunnelling isn't calculated again for the mean values without four-phonon scattering and with one isotope of each element, but is held at 0.20 W/(m K).", "By the fitted force constants, the lowest optical mode at Γ is 39 cm⁻¹, moving the atoms mostly along b, with 69% of its kinetic energy on Se (32% on Se3 and 21% on Se1) and 25% on Fe; and the lowest mode of the waves that double the cell, at q = (0, 0, 1/2), is 23 cm⁻¹, moving the atoms mostly along b, with 59% of its kinetic energy on Se (29% on Se3 and 16% on Se2), 21% on Fe and 20% on K (15% on K2). Under 40 cm⁻¹ the fit can be off by tens of cm⁻¹, and can hide a weak instability. A mode can be low because its atoms are heavy, so these shares needn't show which atom is held most loosely.", "At 600 K its phonons are strongly damped. Heat then also shifts their frequencies, which is left out, and can change the value by a third or more.", "A separate calculation of its harmonic spectrum, by frozen waves, found no imaginary mode at its own wavevectors."]}, "run_times": {"this_property": ["Drawing of randomly displaced supercells: 3 s on 4 vCPUs (AMD EPYC).", "r²SCAN+rVV10 single point, 44 runs (spin-polarised): from 64 s (144 atoms, 1 k-point) to 11 min (180 atoms, 2×2×2 k-mesh) on 16 vCPUs, summing to 2.3 h.", "PBEsol+U single point (36 atoms, 12 k-points, spin-polarised): 52 s on 4 vCPUs (Intel Xeon).", "PBEsol+U single point (36 atoms, 54 k-points, spin-polarised): 1.8 min on 16 vCPUs (Intel Xeon).", "PBEsol+U relaxation (36 atoms, 12 k-points, spin-polarised, 5 steps): 74 s on 16 vCPUs (Intel Xeon).", "PBEsol+U single point with band energies, 3 runs (36 atoms, 54 k-points, spin-polarised): from 2.2 min (bands at 16 k-points) to 7.5 min (bands at 47 k-points) on 16 vCPUs (Intel Xeon), summing to 14 min.", "PBEsol+U DFPT permittivity and Born charges with their ground state (36 atoms, 24 k-points, further k-points of its own for the field's response, spin-polarised): 10 min on 16 vCPUs (Intel Xeon).", "phono3py and FourPhonon, phonon Boltzmann transport with three-phonon scattering and randomly sampled four-phonon processes, after a fit of force constants to given forces (36 atoms, 175 three-phonon q-points): 8.3 min on 16 vCPUs (Intel Xeon).", "Together these used 46 vCPU-hours."]}}